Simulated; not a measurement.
{"formula": "Rh6Ga5Ge", "space_group": "Cmmm", "property": "orbital make-up of the electronic states", "method": {"name": "r²SCAN, with Löwdin's projections of the states", "program": "our DFT code", "known_error": "In our tests on 61 crystals, our DFT code and VASP agreed within 0.05 eV on a centre and 1 point on a share nine times in ten, but another choice of orbitals often changes a share by 10 to 60% of itself, and typically moves a centre by 0.1 eV, or by 0.3 for an early metal's d and 0.7 for a metal's p."}, "notes": ["Our DFT code projects the states on free atoms' orbitals, made orthogonal by Löwdin's method, and our own script averages over energy, so counts and shares are approximate.", "A shell's centre is the mean energy of the middle 80% of its filled states, over all its element's atoms, and its marks are the means around their 10% and 90% points. Its count includes its share of the bonds, so a formally empty shell has one too.", "Energies are from the Fermi level, and states are counted down to −12 eV, or −17 for Ga 4s, Ga 4p, Ge 4s and Ge 4p. A shell may have gaps between its marks, so its centre is a mean and needn't be a level. Weight in a distant band can pull a mark far out, and the centre too.", "Densities of states are of both spins, and are converged to about 5%, except beside narrow peaks and in dips. Those at the Fermi level are averaged over about 0.1 eV, so beside a steep edge they take in its tail.", "The rest of the states lies in shells that aren't named, such as most elements' outer s, or in no orbital, as between the atoms. Most metals' empty p shells aren't projected on, so their neighbours' counts and shares take in part of that weight."], "values": {"filled_shells": {"Rh 4d": {"electrons_per_atom": 8.4, "centre_eV": -3.12, "lower_mark_eV": -5.7, "upper_mark_eV": -1.4}, "Ga 4s": {"electrons_per_atom": 1.0, "centre_eV": -8.09, "lower_mark_eV": -10.3, "upper_mark_eV": -3.9}, "Ga 4p": {"electrons_per_atom": 2.0, "centre_eV": -4.86, "lower_mark_eV": -9.1, "upper_mark_eV": -1.7}, "Ge 4s": {"electrons_per_atom": 1.3, "centre_eV": -10.16, "lower_mark_eV": -11.9, "upper_mark_eV": -4.2}, "Ge 4p": {"electrons_per_atom": 2.5, "centre_eV": -5.17, "lower_mark_eV": -8.4, "upper_mark_eV": -2.0}}, "states_at_the_fermi_level_per_eV_per_atom": 0.36, "mean_states_per_eV_per_atom_in_ranges_from_the_fermi_level": {"−1.5 to 0 eV": 0.35, "−0.3 to 0 eV": 0.36, "0 to 0.3 eV": 0.36, "0 to 1.5 eV": 0.44}, "shares_at_the_fermi_level_percent": {"Rh 4d": 61, "Ga 4p": 17, "Ga 4s": 10, "Ge 4p": 4, "Ge 4s": 3, "the rest": 5}, "states_at_the_fermi_level_per_eV_per_atom_of_its_element": {"Rh 4d": 0.44, "Ga 4s": 0.085, "Ga 4p": 0.14, "Ge 4s": 0.15, "Ge 4p": 0.16}}, "structure": {"cell": {"a": 4.149, "b": 12.461, "c": 6.339}, "sites": [["Rh", "4k", 0, 0, 0.2553], ["Rh", "8n", 0, 0.3347, 0.2505], ["Ga", "2b", 0.5, 0, 0], ["Ga", "4i", 0, 0.1663, 0], ["Ga", "4j", 0, 0.1698, 0.5], ["Ge", "2c", 0.5, 0, 0.5]], "relaxed_in": "r²SCAN", "starting_structure": "a calculated one from the Alexandria database"}, "ground_state": {"method": "r²SCAN", "program": "our DFT code", "energy_above_hull_meV_per_atom": 54, "magnetic_order": "none"}, "repeats": [{"of": "the analysis of the shells", "report": ["Our own script projected VASP's r²SCAN states of our DFT code's structure on free atoms' orbitals, made orthogonal by Löwdin's method, so counts and shares are approximate.", "Filled states per atom, of the shells that this analysis covers, with their centre, and in brackets their mean energies around the 10% and the 90% mark: Rh 4d, 8.4 electrons at −3.12 eV (−5.72 to −1.40); Ga 4s, 1.0 electrons at −8.09 eV (−10.25 to −3.84); Ga 4p, 2.0 electrons at −4.88 eV (−9.09 to −1.72); Ge 4s, 1.3 electrons at −10.14 eV (−11.86 to −4.05); Ge 4p, 2.6 electrons at −5.19 eV (−8.37 to −1.98).", "Energies are from the Fermi level, and states are counted down to −12 eV, or −17 for Ga 4s, Ga 4p, Ge 4s and Ge 4p. A shell may have gaps between its marks, and a little weight in a distant band can pull either one far out."]}, {"of": "the analysis of the Fermi level", "report": ["Our own script projected VASP's r²SCAN states of our DFT code's structure on free atoms' orbitals, made orthogonal by Löwdin's method, so counts and shares are approximate.", "States at the Fermi level, per eV and per atom of each element: Rh 4d 0.446, Ga 4s 0.086, Ga 4p 0.146, Ge 4s 0.153 and Ge 4p 0.164. So the states there are 61% Rh 4d, 10% Ga 4s, 17% Ga 4p, 4% Ge 4s, 4% Ge 4p and 5% in other orbitals.", "All the states, of both spins, per eV and atom: 0.365 at the Fermi level. Below it they average 0.365 over 0.3 eV and 0.349 over 1.5 eV, and above it 0.363 and 0.439.", "Within 1.5 eV of the Fermi level, and averaged over about 0.1 eV, that density is highest (0.81) at the lower end of that range. It is lowest (0.23) at −0.60 eV."]}], "notes_on_the_results": {"notes": ["Within 1.5 eV of the Fermi level the density of states, per eV and atom and averaged over about 0.1 eV, is highest (0.80) at the lower end of that range. Within 1.5 eV of the Fermi level it is lowest (0.23) at −0.60 eV."]}, "run_times": {"this_property": ["Our DFT code, r²SCAN single point with density of states (12 atoms, 486 k-points, 3,179-point k-mesh for the density of states): 36 s on 16 vCPUs (AMD EPYC)."]}}